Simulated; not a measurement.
{"formula": "InN", "space_group": "P6_3mc", "property": "a dopant's or impurity's charge states, levels and formation energy", "of": {"defect": "V on In's site"}, "series": ["Guests on In's site in InN (P6_3mc)", "V on In's site in different crystals"], "results": {"r²SCAN": {"method": {"name": "r²SCAN supercell at one k-point, searched from several starting structures in PBEsol, corrected for its size, and set against HSE06's band edges, with the energies of the states that are stable or nearly so from a larger supercell of 140 atoms at four k-points", "program": "VASP 6.6.1 for the supercells and the alignment of the band edges, and our DFT code for the host's permittivities, gap in HSE06 and competing phases, with our own scripts for the search, the relaxations and the size correction", "known_error": "As it's run here, against 45 measured levels of 3d metals on a site (19 in Si or Ge), this method was 0.21 eV off on average, or 17% of the gap (101% at worst), and mostly too high, where guessing mid-gap is 24% off. Any that it didn't find in the gap (8) count as at its edge. That missed our pass mark, since it often mistook the change from one guest to another. As it's run here, 30 levels of 3d metals were 0.19 eV from measured ones on average, or 22% of their mean depth, and mostly too high. Any that it didn't find in the gap (1) count as at its edge. For impurities of all sorts it missed our pass mark in Ge, since it lacked over a fifth of the levels and it often mistook the change from one guest to another: 29 levels were 24% of the gap off on average, and mostly too high. The tests of the method as it's run here weren't blind: the calculation, and our rules for which values count, were refined after results on those cases had been seen, though nothing was fitted to them. With earlier builds and no larger supercell, a blind test passed our mark on 28 levels of Ti to Cu, nearly all in tetrahedral semiconductors, whose depths were 0.18 eV from measured ones on average (21% of the mean depth), though both in gaps of over 3.5 eV were 0.8 eV too high. Formation energies were checked only for 8 interstitial 3d metals in Si, and were 0.43 eV (16%) from measured ones on average, and mostly too low.", "formation_energies": "They are VASP's, all lowered by 0.10 eV, which is our DFT code's difference from it on single points at a charge of +2, each with its own elements. That is because VASP's PAW files here are lighter."}, "values": {"host_band_gap_in_HSE06_eV": 0.68, "stable_charges": [2, 1, 0], "further_charges_may_be_stable": true, "transition_levels": [{"charges": "+2/+1", "rests_on": "a hydrogen-like model with r²SCAN's band mass", "above_valence_band_eV": 0.66, "below_conduction_band_eV": 0.02, "kind": "shallow donor"}, {"charges": "+1/0", "rests_on": "a hydrogen-like model with r²SCAN's band mass", "above_valence_band_eV": 0.67, "below_conduction_band_eV": 0.01, "kind": "shallow donor"}], "formation_energy_with_fermi_level_at_valence_band_top_eV": {"+2": -2.08, "+1": -1.42, "0": -0.75}, "formation_energy_with_fermi_level_in_mid_gap_eV": -1.4, "growth_for_these_energies": {"chemical_potentials_from_elements_at_0_K_eV": {"V": -2.51, "In": 0.0}, "in_equilibrium_with": ["elemental In", "solid VN from the Materials Project"]}}, "bader_charges": {"method": "Bader's partition of r²SCAN's density in our DFT code, on VASP's structures and spins, in units of e. They are usually much smaller than formal charges.", "by_the_cell's_charge": {"+2": {"guest": 2.01, "atom_that_it_replaces": 1.55, "nearest_neighbours": [{"element": "N", "count": 4, "mean_charge": -1.47, "in_the_perfect_crystal": -1.55}]}}}, "second_code": {"method": "Our DFT code repeated the stable states in r²SCAN as single points on VASP's structures and spins, with its own PAW files and its own energies of the elements. It then searched each for a lower electronic state, with the spin free and the atoms held. The structures, the band edges, any change in a larger supercell and any hydrogen-like estimate are taken from the first calculation, so those aren't checked.", "formation_energy_from_the_elements_in_mid_gap": {"VASP_eV": -3.81, "dft_eV": -3.92, "difference_as_percent": -2.6}, "search_by_charge": {"+2": "It found no state more than 0.05 eV lower."}}}, "HSE06": {"method": {"name": "HSE06 supercell at one k-point, with the atoms relaxed from where r²SCAN left them after a search in PBEsol, and corrected for its size, with r²SCAN's changes of energy in a larger supercell of 140 atoms at four k-points", "program": "Our DFT code, after the semilocal runs in VASP 6.6.1, with our own scripts for the search, the relaxations and the size correction", "known_error": "As it's run here, against 45 measured levels of 3d metals on a site (19 in Si or Ge), this method was 0.18 eV off on average, or 16% of the gap (101% at worst), where guessing mid-gap is 24% off. Any that it didn't find in the gap (7) count as at its edge. That missed our pass mark, since it often mistook the change from one guest to another. As it's run here, 30 levels of 3d metals were 0.18 eV from measured ones on average, or 21% of their mean depth. Any that it didn't find in the gap (5) count as at its edge. For impurities of all sorts it missed our pass mark in Ge, since it lacked over a fifth of the levels and it often mistook the change from one guest to another: 30 levels were 24% of the gap off on average, and mostly too high. The tests of the method as it's run here weren't blind: the calculation, and our rules for which values count, were refined after results on those cases had been seen, though nothing was fitted to them."}, "values": {"host_band_gap_eV": 0.68, "stable_charges": [2, 1, 0], "further_charges_may_be_stable": true, "transition_levels": [{"charges": "+2/+1", "rests_on": "a hydrogen-like model with r²SCAN's band mass", "above_valence_band_eV": 0.66, "below_conduction_band_eV": 0.02, "kind": "shallow donor"}, {"charges": "+1/0", "rests_on": "a hydrogen-like model with r²SCAN's band mass", "above_valence_band_eV": 0.68, "below_conduction_band_eV": 0.0, "kind": "shallow donor"}]}}, "DD-RSH-CAM": {"method": {"name": "DD-RSH-CAM supercell at one k-point, with the atoms relaxed from where r²SCAN left them after a search in PBEsol, and corrected for its size, with r²SCAN's changes of energy in a larger supercell of 140 atoms at four k-points", "program": "Our DFT code, after the semilocal runs in VASP 6.6.1, with our own scripts for the search, the relaxations and the size correction", "known_error": "As it's run here, against 42 measured levels of 3d metals on a site (19 in Si or Ge), this method was 0.23 eV off on average, or 19% of the gap (89% at worst), where guessing mid-gap is 24% off. Any that it didn't find in the gap (7) count as at its edge. That missed our pass mark, since it often mistook the change from one guest to another. It gave no value for 3 more. As it's run here, 27 levels of 3d metals were 0.44 eV from measured ones on average, or 51% of their mean depth. We count that as a miss. Any that it didn't find in the gap (7) count as at its edge. It gave no value for 3 more, which may be the harder ones. For impurities of all sorts it missed our pass mark in Ge, since it lacked over a fifth of the levels and it often mistook the change from one guest to another: 30 levels were 23% of the gap off on average, and mostly too high. The tests of the method as it's run here weren't blind: the calculation, and our rules for which values count, were refined after results on those cases had been seen, though nothing was fitted to them."}, "values": {"host_band_gap_eV": 0.68, "stable_charges": [2, 1, 0], "further_charges_may_be_stable": true, "transition_levels": [{"charges": "+2/+1", "rests_on": "a hydrogen-like model with r²SCAN's band mass", "above_valence_band_eV": 0.66, "below_conduction_band_eV": 0.02, "kind": "shallow donor"}, {"charges": "+1/0", "rests_on": "a hydrogen-like model with r²SCAN's band mass", "above_valence_band_eV": 0.68, "below_conduction_band_eV": 0.0, "kind": "shallow donor"}]}}}, "agreement": "The functionals r²SCAN, HSE06 and DD-RSH-CAM agree that this defect can turn positive (a donor level), and that it is stable at a charge of +2, +1 and 0. A level counts here however deep it is, and needn't dope the crystal. Further charges may be stable in each. Of the levels that can be compared, (+1/0) differs most: r²SCAN, HSE06 and DD-RSH-CAM make it shallow by the same hydrogen-like model, and differ by 1% of the gap. These results aren't independent: the hybrids start from r²SCAN's structures and spins, or from each other's, and try no other charge, and r²SCAN takes HSE06's band edges.", "formation_energy_from_the_elements_in_mid_gap": {"about": "The guest comes from its element at 0 K, and any atom that it replaces returns to its own, so no compound limits their chemical potentials. The Fermi level is in the middle of HSE06's gap, and each method has its own lowest charge there. The elements have r²SCAN's structures and magnetic orders in each method, but for weak moments and moves worth under 0.05 eV, and any change that r²SCAN found in a larger supercell is added in each. Unless it's noted otherwise, the r²SCAN and rev-vdW-DF2 values are VASP's, shifted by our DFT code's difference from it on single points in r²SCAN. The HSE06 value comes from the same code and supercells as its levels, with no dispersion forces. The rev-vdW-DF2 value comes from single points in VASP on r²SCAN's structures and spins, at each charge within 0.5 eV of the lowest in r²SCAN. HSE06's and rev-vdW-DF2's formation energies haven't been checked against measurements. HSE06's value rests on elemental V, and a hybrid is poorly suited to a metal with partly filled d bands.", "r²SCAN": {"program": "VASP, shifted towards our DFT code", "charge": 2, "energy_eV": -3.92}, "HSE06": {"program": "our DFT code", "charge": 2, "energy_eV": -3.88, "by_charge_with_fermi_level_at_valence_band_top_eV": {"+2": -4.56}}, "rev-vdW-DF2": {"program": "VASP, shifted towards our DFT code", "charge": 2, "energy_eV": -3.92}, "agreement": {"on_the_sign": "they agree", "spread_eV": 0.04, "spread_as_percent_of_the_mean_size": 1}}, "explaining_quantities": {"about": "These are for the first supercell, and the charges that came out stable, except those whose energy is only an estimate. Each functional relaxes from the last one's structure, and stops once it's predicted to gain under 8 meV more (16 in r²SCAN, after its first step), so distances may be a few hundredths of an Å off its own minimum, or still the last one's. One k-point can split bonds that should be equal, by as much as 6% for a soft centre in a narrow gap, and so a splitting of that size doesn't show a real distortion. A guest's move off its site may be false too. Orbitals are Kohn–Sham ones at the supercell's one k-point, which misses the band edges, and count from that functional's own valence-band top with no correction for the cell's charge, so they aren't transition levels. The nearest atoms needn't all be bonded.", "host_band_edges_on_r²SCAN's_structure_with_the_mean_potentials_aligned": {"r²SCAN": {"valence_band_top_eV": 0.0, "conduction_band_bottom_eV": 0.08}, "HSE06": {"valence_band_top_eV": -0.49, "conduction_band_bottom_eV": 0.19}}, "host_static_permittivity_in_HSE06_principal_values": [12.0, 12.0, 13.5], "r²SCAN": {"moments_and_shares": "within VASP's atomic spheres", "nearest_atoms_of_the_replaced_atom_Å": {"N": [2.16, 2.16, 2.16, 2.17]}, "by_charge": {"+2": {"nearest_atoms_Å": {"N": [1.84, 1.86, 1.87, 1.87]}, "guest_off_its_site_Å": 0.01, "largest_move_of_a_host_atom_Å": 0.31, "the_cell's_moment_μB": 0, "highest_filled_orbital": {"eV": -0.21, "percent_on_the_guest": 0}, "lowest_empty_orbital": {"eV": 1.18, "percent_on_the_guest": 9}}}}, "HSE06": {"moments_and_shares": "Hirshfeld's and Voronoi's, in our DFT code", "nearest_atoms_of_the_replaced_atom_Å": {"N": [2.16, 2.16, 2.16, 2.17]}, "by_charge": {"+2": {"nearest_atoms_Å": {"N": [1.83, 1.85, 1.85, 1.86]}, "guest_off_its_site_Å": 0.01, "largest_move_of_a_host_atom_Å": 0.33, "the_cell's_moment_μB": 0, "highest_filled_orbital": {"eV": -0.26, "percent_on_the_guest": 0}, "lowest_empty_orbital": {"eV": 1.8, "percent_on_the_guest": 4}}}}, "DD-RSH-CAM": {"moments_and_shares": "Hirshfeld's and Voronoi's, in our DFT code", "nearest_atoms_of_the_replaced_atom_Å": {"N": [2.16, 2.16, 2.16, 2.17]}, "by_charge": {"+2": {"nearest_atoms_Å": {"N": [1.82, 1.84, 1.85, 1.85]}, "guest_off_its_site_Å": 0.01, "largest_move_of_a_host_atom_Å": 0.34, "the_cell's_moment_μB": 0, "highest_filled_orbital": {"eV": -0.28, "percent_on_the_guest": 0}, "lowest_empty_orbital": {"eV": 1.98, "percent_on_the_guest": 3}}}}}, "structure": {"host": {"relaxed_in": "r²SCAN", "relaxed_by": "our DFT code", "cell": {"a": 3.547, "c": 5.722}, "sites": [["In", "2b", "1/3", "2/3", 0], ["N", "2b", "1/3", "2/3", 0.3794]], "starting_structure": "a measured one from the Crystallography Open Database"}, "defect_in_r²SCAN": {"supercell_vectors_Å": [[10.642, 0.0, 0.0], [5.321, 9.217, 0.0], [0.0, 0.0, 11.444]], "the_16_nearest_atoms_from_the_guest_by_charge_Å": {"+2": [["N", 0.0, 0.0, 1.84], ["N", 0.01, 1.76, -0.6], ["N", 1.54, -0.87, -0.6], ["N", -1.54, -0.89, -0.6], ["In", 1.79, -1.04, 2.81], ["In", 0.0, 2.06, 2.81], ["In", -1.79, -1.04, 2.81], ["In", 0.0, 2.01, -2.87], ["In", 1.74, -1.01, -2.87], ["In", -1.75, -1.01, -2.87], ["In", -3.54, 0.03, -0.01], ["In", -1.74, -3.08, -0.01], ["In", -1.8, 3.06, -0.01], ["In", 1.81, 3.06, -0.01], ["In", 1.75, -3.09, -0.01], ["In", 3.55, 0.03, -0.01]]}}}, "notes": {"on all the methods": ["Charges from +2 to 0 were calculated, in a supercell of 72 atoms whose images lie 10.6 Å apart. There, at one mean-value k-point, away from Γ, VASP relaxed 18 defect structures with PBEsol, and then, with r²SCAN, the best at each charge that the defect held. A relaxation stops, often at its first step in the second functional, once it is predicted to gain under 4 meV more in the first or 8 meV in the second (16 after its first step), and that gain is counted. One that runs out of steps may have up to 50 meV left. The size correction (after Kumagai and Oba) uses a static permittivity of 12.0 to 13.5 by axis, from our DFT code's perturbation theory with HSE06. That permittivity may not be converged. Of the structures in PBEsol, 4 began from random distortions, at a charge of +2. Where PBEsol left other forms near the best there, the lowest few were relaxed in r²SCAN too. That stage found no clearly lower state that is counted.", "With so narrow a gap in r²SCAN the bands are far from parabolic, so the band mass is rough, and so is a shallow level's depth.", "Only the nearest neighbours are listed, so longer bonds may be left out.", "Every value leaves out spin–orbit coupling.", "The host was relaxed with its symmetry kept. On a coarser k-mesh that both codes took, VASP's gap with the supercell's PAW files differs from our DFT code's in HSE06 by −0.010 eV (−1.4%), and in DD-RSH-CAM by +0.002 eV (+0.3%).", "DD-RSH-CAM's share of exact exchange comes from the electronic permittivity in HSE06, since r²SCAN nearly closes the gap, and wasn't made self-consistent. Fitted to the screening in the random-phase approximation on r²SCAN's bands, its inverse range is 1.35 Å⁻¹.", "The search can still miss a lower structure. In 91 settled defects of a random sample, twelve further random starting structures at each charge that they held lowered the least energy at some Fermi level by over 0.1 eV in 11, in r²SCAN's first supercell. The median of those falls was 0.4 eV (17% of the gap), and the largest 1.9 eV. Counting unstable charges too, 27 of 424 states fell by over 0.1 eV. This record's values include no such further random structures.", "To scale any error here, 0.1 eV is 15% of this crystal's gap in HSE06. The tests and other runs of ours that the methods' notes cite mostly used earlier builds of the programs."], "on r²SCAN": ["Its formation energy is below zero at every Fermi level, so either the crystal takes up this defect in bulk, or a competing phase that would limit it isn't listed.", "Aligned by the mean electrostatic potential, HSE06's valence-band top lies 0.49 eV below r²SCAN's, and its conduction-band bottom 0.11 eV above r²SCAN's, whose gap is 0.08 eV with the supercell's settings. Unless it is said below, a deep level stays put while those edges move, so its depth changes by that edge's shift.", "With r²SCAN, VASP also relaxed the states that are stable or nearly so in a larger supercell, of 140 atoms whose images lie 13.6 Å apart, and corrected them likewise. That changed their energies by −0.10 eV at +2. In that cell they and the perfect crystal were last relaxed with four k-points in place of one, which by itself changed their energies by up to 0.01 eV. The results include those changes, while the structures are the first cell's. Any other charge takes the change of the nearest one that was repeated. Counting from the valence-band top, the first cell alone gave (+2/+1) shallow, about 0.021 eV from the conduction-band bottom by a hydrogen-like model; (+1/0) shallow, under 0.01 eV from the conduction-band bottom by a hydrogen-like model.", "The level (+2/+1) is shallow: no deeper state of its electron was found by a search that began in PBEsol, and a hydrogen-like model with a calculated band mass of 0.062 free-electron masses binds it by roughly 0.021 eV. The level (+1/0) is shallow: no deeper state of its electron was found by a search that began in PBEsol, and a hydrogen-like model with a calculated band mass of 0.062 free-electron masses binds it by under 0.01 eV.", "At a charge of +2, it has 4 N at 1.84 to 1.87 Å, where In had 4 N at 2.16 Å.", "By these energies the crystal can't form from N₂ at 1000 K and 1 bar (−1.03 eV for N), so the growth that needs the least of that gas is taken, whether or not it is the best.", "Where V has a partly filled d or f shell, its levels are less sure, since r²SCAN misplaces such a shell. No run was made at a negative charge, since the search stops where PBEsol shows no level of the defect's own for more electrons, so such a state isn't ruled out.", "The chemical potentials rest on energies at 0 K in r²SCAN, by our DFT code, of the elements, the host and any competing phases, each relaxed within its symmetry and searched for lower magnetic states in small cells. Those phases were picked from lists of known and predicted crystals by earlier calculations and learned potentials' estimates, so one may have been missed. Unmeasured cells that seem to be only the host with a little of the guest weren't counted."], "on HSE06": ["Our DFT code then relaxed the perfect cell and two of the defect's structures in HSE06, on the same lattice. The perfect cell's atoms hardly moved. The valence-band top and the gap of 0.68 eV are HSE06's by our DFT code for the crystal's own cell, whose atoms were relaxed likewise, but on a k-mesh and with its symmetry kept. That hardly changed the gap.", "At each structure's end our DFT code searched for a lower electronic state, with the net spin free. The atoms were held in that search, so it can miss a state that is lower only once they have moved. For the states that count it found none more than 0.03 eV lower.", "With r²SCAN, VASP also relaxed the states that are stable or nearly so in a larger supercell, of 140 atoms whose images lie 13.6 Å apart, and corrected them likewise. That changed their energies by −0.10 eV at +2. In that cell they and the perfect crystal were last relaxed with four k-points in place of one, which by itself changed their energies by up to 0.01 eV. HSE06 wasn't run in that cell, and its energies at those charges are given the same changes. Any other charge takes the change of the nearest one that was repeated.", "As the Fermi level rises through the gap, the defect's charge goes from +2 to +1, then 0. (+2/+1) is shallow: no deeper state of its electron was found, and a hydrogen-like model with a calculated band mass of 0.062 free-electron masses binds it by roughly 0.021 eV. (+1/0) is shallow: no deeper state of its electron was found, and a hydrogen-like model with a calculated band mass of 0.062 free-electron masses binds it by under 0.01 eV. No negative state was found to be stable in the gap.", "Counting from the valence-band top, the study from r²SCAN's energies, in the same gap, has (+2/+1) shallow, about 0.021 eV from the conduction-band bottom by a hydrogen-like model; (+1/0) shallow, under 0.01 eV from the conduction-band bottom by a hydrogen-like model.", "At a charge of +2, it has 4 N at 1.83 to 1.86 Å, where In had 4 N at 2.16 Å.", "In HSE06 some of the charge is in a band at a charge of +1, so that state is left out.", "The defect's own relaxation in HSE06 gained 0.01 eV at +2.", "Where V has a partly filled d or f shell, its levels are less sure, since its starting structures and spins come from semilocal functionals, and a hybrid too can misplace such a shell. No run was made at a negative charge, since the search stops where PBEsol shows no level of the defect's own for more electrons, so such a state isn't ruled out.", "These further numbers aren't settled. A state at a charge of +1 isn't counted, since some of the charge is in a band. If it is counted, then by HSE06's own states, at +2 and +1, (+2/+1) lies 0.70 eV inside the conduction band. The energy of so spread an electron depends on the cell. At its one k-point, the perfect crystal's lowest empty level lies 1.30 eV above the conduction-band bottom, and the electron gains up to 0.12 eV by exchange with itself.", "A shallow level's depth isn't the hybrid's own, since the model takes the mass and permittivity that the study in r²SCAN used."], "on DD-RSH-CAM": ["Our DFT code then relaxed the perfect cell and two of the defect's structures in DD-RSH-CAM, on the same lattice. The perfect cell's atoms hardly moved. The valence-band top and the gap of 0.68 eV are DD-RSH-CAM's by our DFT code for the crystal's own cell, whose atoms were relaxed likewise, but on a k-mesh and with its symmetry kept. That hardly changed the gap. DD-RSH-CAM's share of exact exchange falls from 100% at short range to 14% at long range, which is the inverse of the crystal's electronic permittivity, and is half way between at 0.4 Å.", "At each structure's end our DFT code searched for a lower electronic state, with the net spin free. The atoms were held in that search, so it can miss a state that is lower only once they have moved. At a charge of +1 the state that counts is that search's, with one unpaired electron, and lies 0.54 eV below the state with one unpaired electron from which the search began, which is part of its gain on relaxing.", "With r²SCAN, VASP also relaxed the states that are stable or nearly so in a larger supercell, of 140 atoms whose images lie 13.6 Å apart, and corrected them likewise. That changed their energies by −0.10 eV at +2. In that cell they and the perfect crystal were last relaxed with four k-points in place of one, which by itself changed their energies by up to 0.01 eV. DD-RSH-CAM wasn't run in that cell, and its energies at those charges are given the same changes. Any other charge takes the change of the nearest one that was repeated.", "As the Fermi level rises through the gap, the defect's charge goes from +2 to +1, then 0. (+2/+1) is shallow: no deeper state of its electron was found, and a hydrogen-like model with a calculated band mass of 0.062 free-electron masses binds it by roughly 0.021 eV. (+1/0) is shallow: no deeper state of its electron was found, and a hydrogen-like model with a calculated band mass of 0.062 free-electron masses binds it by under 0.01 eV. No negative state was found to be stable in the gap.", "Counting from the valence-band top, the study from r²SCAN's energies, in HSE06's gap of 0.7 eV, has (+2/+1) shallow, about 0.021 eV from the conduction-band bottom by a hydrogen-like model; (+1/0) shallow, under 0.01 eV from the conduction-band bottom by a hydrogen-like model.", "At a charge of +2, it has 4 N at 1.82 to 1.85 Å, where In had 4 N at 2.16 Å.", "The defect's own relaxation in DD-RSH-CAM gained 0.04 eV at +2 and 0.58 eV at +1.", "Where V has a partly filled d or f shell, its levels are less sure, since its starting structures and spins come from semilocal functionals, and a hybrid too can misplace such a shell. No run was made at a negative charge, since the search stops where PBEsol shows no level of the defect's own for more electrons, so such a state isn't ruled out.", "A shallow level's depth isn't the hybrid's own, since the model takes the mass and permittivity that the study in r²SCAN used."]}, "run_times": ["HSE06 single point, with a search for lower states, in our DFT code (72 atoms): 283 s on 8 vCPUs (AMD EPYC).", "HSE06 relaxation, with a search for lower states, in our DFT code, 3 runs (72 atoms): 118 to 1,302 s each on 8 vCPUs (AMD EPYC).", "HSE06 band edges of the host in our DFT code (4 atoms): 7 s on 16 vCPUs (AMD EPYC).", "HSE06 relaxation of the host's own cell in our DFT code (4 atoms): 11 s on 8 vCPUs (AMD EPYC).", "DD-RSH-CAM single point, with a search for lower states, in our DFT code (72 atoms): 389 s on 8 vCPUs (AMD EPYC).", "DD-RSH-CAM relaxation, with a search for lower states, in our DFT code, 3 runs (72 atoms): 257 to 3,141 s each on 8 vCPUs (AMD EPYC).", "DD-RSH-CAM band edges of the host in our DFT code, 2 runs (4 atoms): 10 to 19 s each on 16 vCPUs (AMD EPYC, Intel Xeon).", "DD-RSH-CAM relaxation of the host's own cell in our DFT code (4 atoms): 12 s on 8 vCPUs (AMD EPYC).", "HSE06 single point of a reference in our DFT code, 2 runs (1 atoms): 24 to 29 s each on 8 vCPUs (AMD EPYC).", "r²SCAN single point, with a search for lower states, in our DFT code, 2 runs (72 atoms): 39 to 50 s each on 8 vCPUs (AMD EPYC).", "r²SCAN single point of a reference in our DFT code, 2 runs (1 atoms): 5 s each on 8 vCPUs (AMD EPYC, Intel Xeon)."]}